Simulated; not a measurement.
{"formula": "NbSe2IBr", "space_group": "P-1", "property": "relaxed structure and formation energy", "method": {"name": "r²SCAN+rVV10", "program": "dft", "known_error": "On layered crystals in our tests, it missed measured formation enthalpies by 0.08 eV per atom and volumes by 1.9% on average. Its competing phases and elements may have used any of our builds. Put on one zero, their energies agreed within 0.13 meV per atom in nine of ten, but about one magnetic run in fifty ended in another state."}, "notes": ["The values with spin–orbit coupling rest on a further run, with no atom moved. All the others leave it out.", "The hull is built from a list of measured and predicted phases of these elements, in the same method. Most of those were relaxed by a learned potential and then loosely by DFT, which in a few left the potential's cell as it was.", "In our tests the cohesive energies of 22 transition metals missed by 0.4 eV per atom on average, and a compound carries its elements' errors in proportion.", "A label such as Se1 counts that element's sites, in the structure's order.", "The formation energy is relative to bcc Nb, trigonal Se, solid I₂ and solid Br₂.", "Our list of phases has no other structure of this formula, so none was compared.", "The gap in r²SCAN+rVV10 is typically 20 to 30% too narrow, by our tests."], "values": {"formation_energy_eV_per_atom": -0.788, "energy_above_hull_meV_per_atom": 1, "cohesive_energy_eV_per_atom": 3.81, "band_gap_eV": 1.14, "gap_is_direct": false, "least_direct_gap_eV": 1.17, "density_g_per_cm3": 5.42, "volume_Å3_per_atom": 28.04, "magnetic_order": "none", "formation_energy_with_spin_orbit_eV_per_atom": -0.782, "band_gap_with_spin_orbit_eV": 1.13, "least_direct_gap_with_spin_orbit_eV": 1.16, "dimensions_of_bonding": 2, "is_polar": false, "nearest_neighbours_Å": {"Se–Se": 2.29, "Nb–Se": 2.61, "Nb–Br": 2.77, "Nb–I": 2.99}, "neighbours": {"Nb": "4 Se at 2.61 to 2.64 Å, 2 Br at 2.77 and 2.79 Å, 1 Nb at 2.92 Å and 2 I at 2.99 Å", "Se1": "1 Se at 2.29 Å and 2 Nb at 2.63 and 2.64 Å", "Se2": "1 Se at 2.29 Å and 2 Nb at 2.61 and 2.62 Å", "I": "2 Nb at 2.99 Å (105° apart)", "Br": "2 Nb at 2.77 and 2.79 Å (107° apart)"}, "lowest_mixture_of_other_formulas": [{"formula": "NbSe2Br2", "space_group": "C2/m", "share_of_atoms": 0.5, "formation_energy_eV_per_atom": -0.901, "structure_is_from": "the Materials Project"}, {"formula": "NbSe2I2", "space_group": "C2/m", "share_of_atoms": 0.5, "formation_energy_eV_per_atom": -0.677, "structure_is_from": "the Materials Project"}], "energy_above_that_mixture_meV_per_atom": 1}, "structure": {"cell": {"a": 6.782, "b": 6.975, "c": 7.712, "alpha": 112.53, "beta": 92.79, "gamma": 119.45}, "sites": [["Nb", "2i", 0.1291, 0.3825, -0.0009], ["Se", "2i", 0.0989, 0.6751, 0.3221], ["Se", "2i", 0.2388, 0.7099, 0.8715], ["I", "2i", 0.201, 0.1683, 0.247], ["Br", "2i", 0.4023, 0.2623, 0.7789]], "relaxed_in": "r²SCAN+rVV10", "before_relaxation": {"source": "a calculated one, made by putting other elements into a structure from the Materials Project or the Crystallography Open Database and relaxing it with the learned potential PET-OMat", "space_group": "P-1", "cell": {"a": 6.841, "b": 7.033, "c": 8.501, "alpha": 111.67, "beta": 90.98, "gamma": 118.53}, "sites": [["Nb", "2i", 0.1334, 0.3849, 0.0014], ["Se", "2i", 0.0731, 0.6565, 0.2867], ["Se", "2i", 0.2439, 0.7153, 0.8862], ["I", "2i", 0.1825, 0.1469, 0.2179], ["Br", "2i", 0.4192, 0.278, 0.8002]]}}, "notes_on_the_results": {"notes": ["DFT reaches this structure both by itself and after a learned potential has taken the relaxation's first steps. No distortion of lower symmetry was looked for, except any that an order of spins or orbitals brings, so the crystal may be unstable against one.", "Through its 4 Se, 2 I and 2 Br, Nb shares a face with 1 Nb, and edges with 2 Nb.", "The strongest bonds, judged by their lengths, form layers, and the shortest contact between those is Se–Br at 3.66 Å.", "No lower state came from starting with parallel or opposed spins.", "The band gap is indirect, from a point near k = (0.32, −0.4, 0.51) to a point near k = (0.48, −0.53, 0.37). At their nearest, the two edges' k-points lie 0.21 Å⁻¹ apart. The least direct gap lies at the zone-boundary point k = (0.5, −0.5, 0.5). Here k is in the reciprocal axes of the conventional cell."]}, "run_times": {"relaxation_and_ground_state": ["The learned potential PET-MAD, first guess at the structure, which DFT may not use (10 atoms): 11 s on 4 vCPUs (AMD EPYC).", "r²SCAN+rVV10 single point, 2 runs (10 atoms, spin-polarised): 9 s (32 k-points) and 26 s (48 k-points) on 16 vCPUs.", "r²SCAN+rVV10 single point, 3 runs (10 atoms, 3×3×3 k-mesh): from 10 s (light settings) to 25 s (spin-polarised, light settings) on 4 vCPUs (Intel Xeon), summing to 48 s.", "r²SCAN+rVV10 relaxation, 4 runs (10 atoms): from 14 s (3×3×3 k-mesh, 5 steps) to 24 s (48 k-points, 9 steps) on 16 vCPUs (Intel Xeon), summing to 77 s.", "r²SCAN+rVV10 single point with band energies, 3 runs (10 atoms, 48 k-points): from 6 s (bands at 31 k-points) to 12 s (bands at 126 k-points) on 16 vCPUs, summing to 26 s.", "r²SCAN+rVV10 single point with band energies (10 atoms, 48 k-points, bands at 15 k-points): 24 s on 4 vCPUs (Intel Xeon).", "r²SCAN+rVV10+SOC single point with band energies (10 atoms, 3×3×3 k-mesh, bands at 15 k-points): 18 s on 16 vCPUs (Intel Xeon).", "Together these used 47 vCPU-minutes."]}}